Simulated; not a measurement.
{"material": "amorphous SiO₂/largely crystalline HfO₂ with an oxide layer of U, at 3.6×10¹⁴ cations/cm²", "family": "thinner and thicker dipole layers between amorphous silica and largely crystalline hafnia", "design": {"dopant": "U", "codopant": null, "share": 50, "cations": 4}, "added_cations_1e14_per_cm2": {"U": 3.63}, "method": "Learned potentials made this structure. NEP89 quenched the two films, and PET-MAD relaxed them, and then, with every mass set to 25 u, melted the middle of the stack at 5000 K, held it at 3200 K for 4.5 ps, cooled it to 1400 K in 9 ps and then to 100 K, and relaxed it. r²SCAN at 500 eV (PAW, Γ point, dipole correction) then relaxed it for up to 12 steps, towards 0.12 eV/Å. Atoms tagged 0 stayed where the potentials put them, and those tagged 2 moved as one body. The undoped stacks' and crystalline oxides' values were calculated beforehand in the DFT code, with the same PAW files. A threshold shift is the vacuum step of a blank, which is the same stack with a layer of HfO₂, less this stack's. The blank's layer has as many cations as this one. What HSE06 adds to the blank is taken from a blank with eight. No cell was tested for whether bonds still join the silica to the hafnia.", "check_against_measurements": "At this dose the method failed its check. With La, Al and Y, mean shifts from the blank were 0.165 V off, where predicting no shift gives 0.166, though the three came out in the measured order. From the stack with no layer, which wasn't the check's zero, they were 0.05 V off. The measured values were interpolated or scaled from other doses, and the other elements and quantities are unchecked at this one. No measured shift was compared for U.", "limits": "There is no silicon channel, gate metal or fixed charge, and the layer was put at the interface by hand. The potentials have no explicit long-range electrostatics. PET-MAD's energies favour large dipoles more than r²SCAN's do, so it probably exaggerates differences between layers. The slab's free faces can set its gap. The melt's height is fixed by an assumed volume for each oxide, which the added thickness mostly repeats.", "note": "This is one small glass. Its step scatters from glass to glass by 0.6 to 1.2 V, depending on the layer, so only the mean of many is a prediction. A state's shares are as the DFT code divides it among the atoms, and another division would give other shares.", "zero_of_the_shifts": "The blank only adds HfO₂ to HfO₂, which should shift nothing, yet its vacuum step lies 0.21 ± 0.05 V from that of the stack with no layer, for an unknown cause. So the zero of these shifts is unsure by about that much, and those from the blank were mostly more negative than the measured ones.", "threshold_shift_of_all_cells_V": {"mean": -0.295, "standard_error": 0.068, "cells": 122, "mean_from_the_stack_with_no_layer": -0.094}, "r2SCAN": {"vacuum_step_hafnia_less_silica_eV": -1.073, "slab_gap_eV": 1.803, "highest_filled_state_shares": {"O": 0.91, "Si": 0.01, "Hf": 0.03, "U": 0.06}, "lowest_empty_state_shares": {"O": 0.1, "Si": 0.0, "Hf": 0.0, "U": 0.89}, "threshold_shift_V": -0.469, "largest_force_left_eV_per_angstrom": 0.062, "dopants": {"U": {"effective_coordination_number": 4.34, "oxygen_bond_angstrom": 2.001, "share_of_its_oxygens_on_Si": 0.16, "share_of_its_oxygens_on_Hf": 0.68}}, "Si_O_Si_bridges": 44, "oxygens_on_one_Si": 8, "O_O_bonds": 0}, "structure_from_the_learned_potentials": {"cell_angstrom": [10.5, 10.5, 29.0], "elements": "O Si Si Si O O O Si O O O O O O O Si O O Si Si O O Si O O Si O O Si O Si O Si O Si O O O Si O O O O O Si Si O O O Si O O O O Si O O Si O O O O O Si O Si O Si Si Si O O O O O Hf O Hf O O Hf Hf Hf Hf Hf O O O Hf O O O O Hf O Hf O O O O O O O O O O O O O Hf O Hf Hf O Hf Hf O O O O Hf Hf O O O Hf O O Hf O Hf Hf Hf O O O Hf O O O O Hf O O O O U O O O U O O U O U O O O O", "tags": "1110101001101010110001001000111010000111111011110110101010000101001110101111211111112121212222212212122212221221222111112111222111222211221221211111111111111111", "positions_angstrom": [[5.898, 10.467, 15.292], [6.496, 9.754, 10.544], [5.639, 1.145, 14.198], [6.634, 8.382, 7.658], [0.846, 1.353, 17.099], [3.826, 2.789, 8.973], [6.607, 8.53, 11.631], [9.465, 2.589, 8.425], [0.504, 2.255, 7.962], [0.634, 3.255, 11.73], [0.852, 8.316, 10.677], [0.215, 10.23, 7.919], [4.302, 8.076, 14.901], [9.564, 5.928, 6.238], [5.084, 0.022, 10.604], [0.152, 10.073, 6.284], [0.634, 10.114, 12.681], [7.276, 3.159, 11.165], [8.408, 1.641, 5.989], [4.251, 2.934, 7.433], [5.741, 6.997, 7.66], [3.48, 10.326, 18.387], [5.97, 5.375, 7.58], [7.142, 5.053, 6.517], [6.903, 5.818, 11.322], [5.689, 0.572, 6.251], [8.088, 7.968, 7.114], [10.138, 7.206, 8.549], [1.595, 9.022, 11.957], [6.342, 5.678, 14.728], [6.443, 4.45, 10.618], [8.391, 1.663, 7.623], [3.66, 3.325, 10.484], [6.766, 9.087, 9.1], [2.854, 0.858, 6.296], [1.548, 0.157, 5.624], [4.211, 0.313, 5.581], [0.962, 1.022, 10.175], [10.292, 7.2, 10.17], [8.491, 4.198, 14.032], [4.941, 4.103, 11.05], [5.407, 6.482, 16.9], [2.51, 4.449, 10.574], [4.683, 4.481, 7.134], [1.23, 4.746, 11.509], [7.572, 7.222, 11.757], [7.871, 7.005, 13.342], [9.343, 2.435, 9.979], [3.076, 2.492, 6.371], [7.691, 1.74, 11.849], [1.557, 5.351, 12.973], [6.43, 4.784, 9.016], [0.248, 5.719, 10.672], [9.149, 4.119, 8.029], [7.922, 5.663, 14.32], [2.651, 0.53, 7.907], [7.739, 8.16, 16.132], [9.586, 7.378, 7.015], [9.504, 0.503, 5.59], [8.792, 3.213, 5.59], [6.974, 1.133, 5.4], [3.388, 1.989, 11.34], [6.045, 9.573, 6.745], [3.947, 0.498, 11.658], [5.433, 1.809, 7.287], [8.686, 4.574, 6.535], [2.258, 7.887, 12.923], [1.324, 6.8, 13.702], [10.453, 1.99, 11.05], [1.196, 0.878, 8.54], [8.843, 7.514, 10.818], [10.424, 8.464, 6.118], [2.551, 7.987, 17.611], [1.257, 1.973, 14.333], [4.513, 0.587, 13.163], [9.336, 3.89, 15.98], [10.14, 1.167, 21.785], [3.27, 3.533, 19.326], [5.896, 0.151, 19.536], [8.258, 7.734, 19.814], [4.912, 0.747, 17.082], [1.404, 6.244, 17.33], [10.179, 8.428, 19.205], [9.768, 8.044, 15.299], [6.64, 4.946, 23.173], [0.851, 4.221, 16.243], [4.892, 8.898, 23.538], [5.742, 9.299, 17.469], [4.892, 7.53, 22.067], [6.923, 1.53, 13.249], [3.136, 3.696, 21.587], [6.64, 6.414, 21.779], [10.144, 3.695, 21.59], [10.14, 4.944, 23.176], [3.138, 1.166, 21.782], [9.657, 4.388, 19.566], [4.887, 3.649, 23.538], [1.393, 8.895, 23.539], [8.924, 9.772, 14.414], [10.139, 6.414, 21.783], [0.755, 9.565, 15.364], [1.392, 3.648, 23.55], [1.389, 0.837, 23.6], [8.39, 0.841, 23.599], [9.219, 1.976, 15.41], [8.386, 6.093, 23.597], [6.647, 3.693, 21.59], [4.891, 0.839, 23.592], [4.878, 2.481, 20.072], [4.891, 2.28, 22.066], [6.648, 8.943, 21.584], [1.855, 9.999, 17.013], [1.39, 7.529, 22.065], [1.389, 6.091, 23.597], [8.391, 7.532, 22.065], [2.213, 2.665, 16.051], [1.439, 7.733, 20.007], [0.911, 10.08, 18.939], [2.477, 5.144, 18.556], [1.238, 2.492, 19.842], [10.14, 10.192, 23.17], [3.198, 8.668, 19.419], [10.442, 8.075, 17.265], [1.377, 6.765, 15.324], [3.142, 6.415, 21.783], [6.642, 10.195, 23.169], [10.142, 8.944, 21.583], [9.65, 3.187, 17.955], [10.258, 1.367, 18.893], [9.019, 6.039, 15.53], [1.389, 2.282, 22.074], [8.392, 2.284, 22.072], [3.139, 10.191, 23.169], [8.395, 3.649, 23.549], [8.556, 2.31, 19.969], [3.577, 4.404, 15.817], [3.139, 4.944, 23.174], [6.644, 1.166, 21.78], [7.334, 4.235, 16.75], [4.892, 6.092, 23.6], [8.394, 8.898, 23.54], [6.621, 3.234, 19.312], [3.139, 8.943, 21.582], [3.117, 0.65, 15.956], [2.842, 9.874, 11.419], [5.103, 4.411, 18.56], [5.435, 4.42, 16.378], [6.247, 2.068, 17.714], [4.964, 7.904, 19.903], [7.845, 4.862, 19.511], [5.935, 8.038, 15.606], [10.379, 6.009, 18.666], [8.863, 10.124, 18.956], [10.269, 0.676, 14.278], [3.447, 2.474, 17.655], [6.842, 9.136, 19.322], [7.537, 0.454, 10.866], [9.335, 1.577, 12.218], [10.348, 7.409, 13.485], [5.189, 2.356, 15.19]]}, "structure_after_r2SCAN": {"cell_angstrom": [10.5, 10.5, 29.0], "elements": "O Si Si Si O O O Si O O O O O O O Si O O Si Si O O Si O O Si O O Si O Si O Si O Si O O O Si O O O O O Si Si O O O Si O O O O Si O O Si O O O O O Si O Si O Si Si Si O O O O O Hf O Hf O O Hf Hf Hf Hf Hf O O O Hf O O O O Hf O Hf O O O O O O O O O O O O O Hf O Hf Hf O Hf Hf O O O O Hf Hf O O O Hf O O Hf O Hf Hf Hf O O O Hf O O O O Hf O O O O U O O O U O O U O U O O O O", "tags": "1110101001101010110001001000111010000111111011110110101010000101001110101111211111112121212222212212122212221221222111112111222111222211221221211111111111111111", "positions_angstrom": [[5.87, 10.311, 15.254], [6.517, 9.69, 10.564], [5.582, 1.003, 14.179], [6.634, 8.382, 7.658], [0.844, 1.096, 17.002], [3.826, 2.789, 8.973], [6.616, 8.44, 11.63], [9.465, 2.589, 8.425], [0.504, 2.255, 7.962], [0.617, 3.205, 11.756], [0.91, 8.194, 10.635], [0.215, 10.23, 7.919], [4.254, 7.929, 14.93], [9.564, 5.928, 6.238], [5.114, -0.028, 10.623], [0.152, 10.073, 6.284], [0.588, 9.983, 12.592], [7.204, 3.052, 11.133], [8.408, 1.641, 5.989], [4.251, 2.934, 7.433], [5.741, 6.997, 7.66], [3.438, 10.026, 18.35], [5.97, 5.375, 7.58], [7.142, 5.053, 6.517], [6.968, 5.722, 11.339], [5.689, 0.572, 6.251], [8.088, 7.968, 7.114], [10.138, 7.206, 8.549], [1.62, 8.932, 11.901], [6.316, 5.495, 14.664], [6.433, 4.396, 10.606], [8.391, 1.663, 7.623], [3.662, 3.293, 10.483], [6.766, 9.087, 9.1], [2.854, 0.858, 6.296], [1.548, 0.157, 5.624], [4.211, 0.313, 5.581], [0.95, 1.007, 10.174], [10.296, 7.128, 10.157], [8.447, 4.004, 13.935], [4.916, 4.122, 11.045], [5.38, 6.289, 16.827], [2.469, 4.366, 10.5], [4.683, 4.481, 7.134], [1.218, 4.676, 11.456], [7.603, 7.144, 11.764], [7.879, 6.892, 13.362], [9.336, 2.436, 9.982], [3.076, 2.492, 6.371], [7.669, 1.668, 11.859], [1.653, 5.291, 12.878], [6.43, 4.784, 9.016], [0.207, 5.628, 10.634], [9.149, 4.119, 8.029], [7.901, 5.467, 14.252], [2.651, 0.53, 7.907], [7.718, 7.94, 16.087], [9.586, 7.378, 7.015], [9.504, 0.503, 5.59], [8.792, 3.213, 5.59], [6.974, 1.133, 5.4], [3.432, 1.949, 11.342], [6.045, 9.573, 6.745], [3.939, 0.435, 11.634], [5.433, 1.809, 7.287], [8.686, 4.574, 6.535], [2.285, 7.841, 12.906], [1.373, 6.702, 13.638], [10.428, 1.957, 11.053], [1.196, 0.878, 8.54], [8.865, 7.472, 10.832], [10.424, 8.464, 6.118], [2.518, 7.696, 17.525], [1.276, 1.715, 14.28], [4.454, 0.439, 13.156], [9.292, 3.676, 15.933], [10.13, 0.806, 21.69], [3.268, 3.238, 19.271], [5.932, -0.174, 19.456], [8.249, 7.382, 19.738], [4.871, 0.498, 17.08], [1.397, 5.922, 17.216], [10.161, 8.062, 19.104], [9.72, 7.82, 15.211], [6.63, 4.585, 23.078], [0.826, 3.983, 16.159], [4.882, 8.537, 23.443], [5.685, 9.018, 17.398], [4.882, 7.169, 21.972], [6.859, 1.418, 13.231], [3.126, 3.335, 21.493], [6.63, 6.053, 21.684], [10.134, 3.334, 21.496], [10.13, 4.584, 23.081], [3.128, 0.806, 21.687], [9.699, 4.085, 19.494], [4.877, 3.288, 23.443], [1.383, 8.534, 23.444], [8.891, 9.593, 14.354], [10.129, 6.054, 21.688], [0.71, 9.34, 15.287], [1.382, 3.287, 23.455], [1.379, 0.477, 23.505], [8.38, 0.48, 23.504], [9.166, 1.787, 15.314], [8.376, 5.732, 23.502], [6.637, 3.333, 21.495], [4.881, 0.478, 23.497], [4.882, 2.162, 19.969], [4.881, 1.919, 21.972], [6.638, 8.582, 21.489], [1.843, 9.704, 16.936], [1.379, 7.169, 21.97], [1.379, 5.73, 23.502], [8.381, 7.171, 21.97], [2.206, 2.4, 16.002], [1.427, 7.413, 19.908], [0.818, 9.771, 18.812], [2.419, 4.819, 18.507], [1.201, 2.165, 19.74], [10.13, 9.831, 23.076], [3.192, 8.33, 19.324], [10.412, 7.771, 17.159], [1.399, 6.572, 15.245], [3.132, 6.054, 21.688], [6.632, 9.834, 23.074], [10.132, 8.583, 21.488], [9.636, 2.916, 17.861], [10.229, 1.068, 18.792], [9.007, 5.809, 15.463], [1.379, 1.922, 21.979], [8.382, 1.923, 21.977], [3.129, 9.83, 23.074], [8.385, 3.288, 23.454], [8.55, 1.962, 19.86], [3.514, 4.251, 15.873], [3.129, 4.583, 23.079], [6.634, 0.805, 21.685], [7.306, 4.014, 16.693], [4.882, 5.731, 23.505], [8.384, 8.537, 23.446], [6.638, 2.937, 19.238], [3.129, 8.582, 21.488], [3.111, 0.365, 15.909], [2.823, 9.834, 11.346], [5.1, 4.146, 18.48], [5.4, 4.245, 16.332], [6.262, 1.791, 17.639], [4.968, 7.57, 19.801], [7.892, 4.54, 19.476], [5.918, 7.865, 15.528], [10.36, 5.72, 18.561], [8.758, 9.758, 18.874], [10.247, 0.472, 14.228], [3.436, 2.177, 17.602], [6.841, 8.786, 19.234], [7.582, 0.362, 10.89], [9.317, 1.526, 12.226], [10.371, 7.24, 13.406], [5.065, 2.206, 15.146]]}, "run_times": ["melt and quench of 2 cells with the learned potential PET-MAD, 64 runs (160 atoms): 1,976 to 4,891 s each on 4 vCPUs (AMD EPYC, Intel Xeon).", "r²SCAN relaxation, 128 runs (160 atoms): 357 to 4,882 s each on 16 vCPUs (AMD EPYC, Intel Xeon).", "HSE06 single point, 4 runs (160 atoms): 571 to 777 s each on 16 vCPUs (AMD EPYC)."]}